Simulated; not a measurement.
{"formula": "CdCr2Se4", "space_group": "Fd-3m", "property": "the elastic constants, and the bulk, shear and Young's moduli", "method": {"name": "small strains, starting from the crystal as relaxed in r²SCAN+rVV10", "program": "our DFT code", "run_in": "r²SCAN+rVV10", "as_run": ["Our DFT code strained the relaxed crystal, in r²SCAN+rVV10."], "in_general": "The cell is strained slightly along each independent direction, its atoms are relaxed, and the elastic constants are read from the stresses, in the ground state's own method and magnetic order. The moduli are Hill's means for a dense polycrystal at 0 K. They say how a perfect crystal gives at first, and nothing of when it yields or breaks. Our DFT code, VASP or ABINIT gives the forces and stresses, and our own scripts fit the constants to them. Outside our DFT code they also relax the atoms, and they correct VASP's stress for its cutoff."}, "notes": ["Our DFT code strained the relaxed crystal, in r²SCAN+rVV10."], "values": {"bulk_modulus_in_GPa": 76, "shear_modulus_in_GPa": 27, "Young's_modulus_in_GPa": 73}, "structure": {"origin_choice": 2, "cell": {"a": 10.761}, "sites": [["Cd", "8a", 0.125, 0.125, 0.125], ["Cr", "16d", 0.5, 0.5, 0.5], ["Se", "32e", 0.2644, 0.2644, 0.2644]], "relaxed_in": "r²SCAN+rVV10", "starting_structure": "a measured one from the Crystallography Open Database"}, "notes_on_the_results": {"notes": ["Elastic constants in GPa (atoms relaxed under strains of about 1%): C₁₁ = 99.3, C₁₂ = 65.0, C₄₄ = 37.4.", "A polycrystal, by Hill's mean: bulk modulus 76.5 GPa, shear modulus 27.3 GPa, Young's modulus 73.3 GPa, Poisson's ratio 0.34."]}, "run_times": {"this_calculation": ["Our DFT code, r²SCAN+rVV10 relaxation in a fixed cell for the elastic constants, 3 runs (14 atoms, 6×6×6 k-mesh, spin-polarised): from 69 s (1 step) to 6.2 min (4 steps) on 16 vCPUs (Intel Xeon), summing to 13 min."]}}